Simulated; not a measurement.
{"material": "amorphous SiO₂/largely crystalline HfO₂ with an oxide layer of 75% Dy and 25% Nb", "family": "dipole layers between amorphous silica and largely crystalline hafnia", "design": {"dopant": "Dy", "codopant": "Nb", "share": 25}, "added_cations_1e14_per_cm2": {"Dy": 5.44, "Nb": 1.81}, "method": "Learned potentials made this structure. NEP89 quenched the two films, and PET-MAD relaxed them, and then, with every mass set to 25 u, melted the middle of the stack at 5000 K, held it at 3200 K for 4.5 ps, cooled it to 1400 K in 9 ps and then to 100 K, and relaxed it. r²SCAN in our DFT code at 500 eV (PAW, Γ point, dipole correction) then relaxed it for up to 12 steps, towards 0.12 eV/Å. Atoms tagged 0 stayed where the potentials put them, and those tagged 2 moved as one body. The undoped stacks' and crystalline oxides' values were calculated beforehand in our DFT code, with the same PAW files. A threshold shift is the vacuum step of a blank, which is the same stack with a layer of HfO₂, less this stack's. The learned potential is poor for open 4f shells, so it melted Y in place of Dy, and only the DFT relaxation tells the two apart. There Dy is trivalent, with its 4f electrons held in the core, so their levels are left out of the gap.", "check_against_measurements": "This method missed its check: for six elements, differences between mean shifts were 0.32 V off, where 0.25 was allowed and predicting no change gives 0.44. That supports a large change's direction, and not its size. The other quantities are unchecked. Measured with Dy alone, in other stacks: about −0.25 V from a 1 nm cap, of which an unknown share reached the interface (Van Elshocht et al., Journal of Vacuum Science and Technology B 27, 209, 2009). No measured shift was compared for Nb.", "limits": "There is no silicon channel, gate metal or fixed charge, and the layer was put at the interface by hand. The potentials have no explicit long-range electrostatics. PET-MAD's energies favour large dipoles more than r²SCAN's do, so it probably exaggerates differences between layers. The slab's free faces can set its gap. The melt's height is fixed by an assumed volume for each oxide, which the added thickness mostly repeats.", "note": "This is one small glass. Its step scatters from glass to glass by 0.6 to 1.2 V, depending on the layer, so only the mean of many is a prediction. A state's shares are as our DFT code divides it among the atoms, and another division would give other shares.", "caution": "Some of these results are doubtful; see the notes after them.", "zero_of_the_shifts": "The blank only adds HfO₂ to HfO₂, which should shift nothing, yet its vacuum step lies 0.26 ± 0.05 V from that of the stack with no layer, for an unknown cause. So the zero of these shifts is unsure by about that much, and those from the blank were mostly more negative than the measured ones.", "threshold_shift_of_all_cells_V": {"mean": -0.32, "standard_error": 0.066, "cells": 128, "mean_from_the_stack_with_no_layer": -0.056}, "r2SCAN": {"vacuum_step_hafnia_less_silica_eV": -1.591, "slab_gap_eV": 3.511, "highest_filled_state_shares": {"O": 0.93, "Si": 0.02, "Hf": 0.0, "Dy": 0.05, "Nb": 0.0}, "lowest_empty_state_shares": {"O": 0.33, "Si": 0.01, "Hf": 0.03, "Dy": 0.01, "Nb": 0.63}, "threshold_shift_V": -0.267, "largest_force_left_eV_per_angstrom": 0.092, "dopants": {"Dy": {"effective_coordination_number": 4.61, "oxygen_bond_angstrom": 2.222, "share_of_its_oxygens_on_Si": 0.47, "share_of_its_oxygens_on_Hf": 0.32}, "Nb": {"effective_coordination_number": 4.57, "oxygen_bond_angstrom": 1.914, "share_of_its_oxygens_on_Si": 0.44, "share_of_its_oxygens_on_Hf": 0.22}}, "Si_O_Si_bridges": 41, "oxygens_on_one_Si": 14, "O_O_bonds": 0}, "structure_from_the_learned_potentials": {"cell_angstrom": [10.5, 10.5, 30.0], "elements": "O O Si O Si O O O O O Si Si O O O O O O O Si O O Si O O O O O Si O O O O Si O Si O Si O O Si O O O Si O O O Si O Si Si Si Si Si O O O O O O O O O Si Si Si Si O Si O Si Hf O O O Hf Hf O O O O O O Hf Hf O O O O O O O O O O O O O O O Hf Hf O O Hf Hf O O Hf Hf O O O Hf O O Hf Hf Hf O Hf O O O O O Hf O O Hf Hf O Hf O O O O Hf Hf O O Hf Hf Dy Nb O Dy Dy O Dy O O O O O O Nb O Dy O Dy O O O O", "tags": "0001001101111000001110110011010100000101011001001011111111001111100000001122122121212221211112212222221121111222212211221121211222112111121211121111111111111111111111", "positions_angstrom": [[3.497, 2.172, 6.554], [4.709, 10.22, 8.88], [0.591, 2.062, 8.915], [7.389, 2.536, 9.634], [2.102, 1.363, 6.564], [1.678, 7.81, 5.456], [0.78, 2.192, 10.49], [1.039, 3.324, 15.613], [9.574, 1.588, 8.572], [8.709, 9.21, 12.807], [6.914, 4.024, 10.042], [9.465, 5.118, 11.631], [2.645, 7.788, 18.734], [1.025, 2.388, 5.898], [9.637, 4.157, 6.646], [4.038, 8.484, 6.108], [7.383, 0.137, 8.523], [5.687, 0.768, 6.714], [4.321, 8.683, 11.15], [7.04, 4.008, 16.991], [10.353, 5.82, 10.432], [10.448, 8.305, 9.189], [4.474, 1.032, 9.807], [8.118, 4.682, 10.873], [1.365, 6.654, 7.836], [8.922, 6.267, 8.267], [8.598, 7.667, 10.713], [2.292, 7.745, 10.111], [2.509, 8.99, 6.214], [9.211, 6.268, 12.782], [2.26, 10.498, 5.688], [4.154, 4.578, 13.2], [4.19, 7.248, 8.484], [8.236, 1.189, 9.391], [9.948, 6.637, 5.921], [6.011, 10.142, 7.855], [7.526, 5.428, 6.227], [3.894, 7.465, 10.107], [5.747, 3.474, 6.628], [5.905, 1.312, 14.989], [4.978, 2.168, 7.168], [10.169, 3.786, 12.257], [7.883, 1.111, 13.367], [4.911, 2.234, 8.811], [9.001, 5.64, 6.775], [5.65, 4.045, 11.038], [5.216, 6.1, 6.588], [1.629, 1.094, 8.112], [0.535, 2.414, 12.056], [0.963, 3.523, 8.275], [5.05, 5.221, 12.01], [9.547, 6.99, 9.58], [4.623, 0.962, 15.878], [3.916, 10.246, 11.608], [9.366, 7.83, 12.185], [1.602, 9.059, 14.962], [4.137, 6.124, 10.946], [1.819, 2.424, 12.999], [6.573, 4.87, 8.681], [2.074, 9.091, 7.766], [8.567, 0.505, 10.81], [3.233, 1.438, 15.198], [10.331, 0.987, 12.611], [4.735, 1.732, 17.282], [8.832, 0.272, 12.375], [6.244, 4.941, 7.074], [4.938, 7.596, 7.116], [1.471, 7.997, 8.762], [6.199, 8.6, 7.388], [1.042, 6.544, 6.237], [1.518, 5.007, 5.953], [0.704, 3.779, 6.673], [9.759, 9.054, 20.393], [2.603, 2.484, 18.923], [6.296, 6.592, 22.729], [9.796, 4.069, 22.539], [6.322, 4.013, 20.371], [8.046, 5.477, 23.021], [8.042, 9.356, 24.475], [8.057, 10.495, 20.843], [6.296, 4.068, 22.537], [8.041, 2.658, 20.631], [2.796, 6.592, 22.731], [9.758, 0.057, 18.964], [4.545, 5.478, 23.021], [1.044, 0.23, 23.007], [8.049, 6.917, 24.541], [0.971, 2.66, 20.79], [9.795, 1.349, 22.721], [1.042, 10.469, 20.883], [7.99, 7.938, 20.642], [3.272, 6.775, 14.677], [4.523, 5.202, 20.891], [4.543, 9.357, 24.479], [4.546, 6.917, 24.544], [1.01, 6.22, 17.084], [6.293, 9.32, 22.526], [4.544, 4.103, 24.49], [9.796, 6.595, 22.719], [4.544, 1.662, 24.536], [9.796, 9.323, 22.524], [6.296, 8.067, 24.112], [4.421, 6.507, 19.0], [2.643, 10.472, 18.879], [2.796, 9.318, 22.525], [8.149, 6.482, 19.084], [9.808, 3.814, 20.46], [2.833, 5.249, 18.939], [4.704, 2.753, 20.348], [1.045, 5.478, 23.02], [9.796, 8.065, 24.106], [1.046, 4.104, 24.492], [1.045, 1.661, 24.538], [1.081, 5.194, 20.856], [2.796, 8.066, 24.112], [2.795, 1.344, 22.72], [4.65, 8.001, 20.315], [4.3, 1.228, 19.101], [9.796, 2.811, 24.119], [6.295, 2.81, 24.118], [9.884, 5.171, 18.975], [0.985, 1.282, 19.324], [8.044, 4.103, 24.494], [8.069, 2.988, 16.104], [2.794, 4.068, 22.536], [4.461, 10.448, 20.855], [4.729, 7.274, 17.11], [4.544, 0.228, 23.005], [1.041, 6.916, 24.541], [6.295, 1.345, 22.723], [8.094, 1.306, 19.162], [2.806, 3.879, 20.422], [8.045, 1.661, 24.54], [2.76, 9.093, 20.385], [1.031, 7.968, 20.656], [8.093, 5.225, 20.811], [9.79, 7.7, 18.832], [1.044, 9.356, 24.478], [1.022, 6.503, 19.141], [8.045, 0.231, 23.006], [6.743, 7.873, 15.388], [6.265, 0.302, 19.053], [6.354, 9.215, 20.387], [2.795, 2.81, 24.115], [2.52, 7.786, 16.433], [6.199, 8.826, 16.769], [9.692, 0.813, 15.381], [2.857, 3.518, 14.563], [5.38, 6.138, 14.824], [5.734, 4.424, 16.166], [10.212, 4.354, 16.835], [6.074, 6.167, 12.791], [0.434, 8.112, 12.253], [7.421, 10.373, 16.612], [3.033, 0.612, 10.475], [6.224, 5.582, 19.057], [6.925, 3.122, 18.415], [7.907, 1.218, 15.283], [5.246, 0.705, 11.247], [1.268, 0.636, 14.505], [6.851, 8.174, 18.464], [2.327, 8.045, 13.128], [8.06, 5.295, 17.206], [4.583, 9.831, 16.264], [9.892, 2.564, 18.679], [3.109, 10.093, 12.961]]}, "structure_after_r2SCAN": {"cell_angstrom": [10.5, 10.5, 30.0], "elements": "O O Si O Si O O O O O Si Si O O O O O O O Si O O Si O O O O O Si O O O O Si O Si O Si O O Si O O O Si O O O Si O Si Si Si Si Si O O O O O O O O O Si Si Si Si O Si O Si Hf O O O Hf Hf O O O O O O Hf Hf O O O O O O O O O O O O O O O Hf Hf O O Hf Hf O O Hf Hf O O O Hf O O Hf Hf Hf O Hf O O O O O Hf O O Hf Hf O Hf O O O O Hf Hf O O Hf Hf Dy Nb O Dy Dy O Dy O O O O O O Nb O Dy O Dy O O O O", "tags": "0001001101111000001110110011010100000101011001001011111111001111100000001122122121212221211112212222221121111222212211221121211222112111121211121111111111111111111111", "positions_angstrom": [[3.497, 2.172, 6.554], [4.709, 10.22, 8.88], [0.591, 2.062, 8.915], [7.396, 2.534, 9.652], [2.102, 1.363, 6.564], [1.678, 7.81, 5.456], [0.773, 2.198, 10.492], [0.966, 3.449, 15.613], [9.574, 1.588, 8.572], [8.654, 9.214, 12.81], [6.886, 4.015, 10.038], [9.414, 5.125, 11.622], [2.569, 7.916, 18.67], [1.025, 2.388, 5.898], [9.637, 4.157, 6.646], [4.038, 8.484, 6.108], [7.383, 0.137, 8.523], [5.687, 0.768, 6.714], [4.307, 8.678, 11.132], [6.941, 4.018, 16.943], [10.316, 5.818, 10.432], [10.448, 8.305, 9.189], [4.468, 1.029, 9.804], [8.056, 4.705, 10.887], [1.365, 6.654, 7.836], [8.922, 6.267, 8.267], [8.563, 7.679, 10.69], [2.284, 7.725, 10.114], [2.509, 8.99, 6.214], [9.165, 6.286, 12.763], [2.26, 10.498, 5.688], [4.074, 4.521, 13.159], [4.19, 7.248, 8.484], [8.236, 1.189, 9.391], [9.948, 6.637, 5.921], [6.011, 10.142, 7.855], [7.526, 5.428, 6.227], [3.888, 7.449, 10.104], [5.747, 3.474, 6.628], [5.806, 1.306, 14.894], [4.978, 2.168, 7.168], [10.104, 3.78, 12.239], [7.811, 1.147, 13.287], [4.911, 2.234, 8.811], [9.001, 5.64, 6.775], [5.597, 4.002, 11.004], [5.216, 6.1, 6.588], [1.629, 1.094, 8.112], [0.484, 2.418, 12.049], [0.963, 3.523, 8.275], [4.998, 5.161, 11.995], [9.534, 7.0, 9.575], [4.536, 0.931, 15.794], [3.884, 10.238, 11.587], [9.316, 7.845, 12.165], [1.539, 8.976, 14.84], [4.112, 6.112, 10.951], [1.75, 2.417, 13.014], [6.573, 4.87, 8.681], [2.074, 9.091, 7.766], [8.555, 0.456, 10.781], [3.105, 1.38, 15.172], [10.279, 0.98, 12.578], [4.641, 1.715, 17.192], [8.78, 0.27, 12.352], [6.244, 4.941, 7.074], [4.938, 7.596, 7.116], [1.471, 7.997, 8.762], [6.199, 8.6, 7.388], [1.042, 6.544, 6.237], [1.518, 5.007, 5.953], [0.704, 3.779, 6.673], [9.675, 9.2, 20.329], [2.542, 2.621, 18.87], [6.214, 6.736, 22.67], [9.714, 4.213, 22.48], [6.237, 4.142, 20.33], [7.963, 5.62, 22.962], [7.959, 9.5, 24.416], [7.984, 10.631, 20.794], [6.214, 4.211, 22.478], [7.971, 2.803, 20.605], [2.713, 6.735, 22.672], [9.678, 0.208, 18.91], [4.463, 5.621, 22.962], [0.962, 0.373, 22.948], [7.966, 7.061, 24.482], [0.897, 2.802, 20.727], [9.712, 1.492, 22.662], [0.963, 10.616, 20.82], [7.898, 8.078, 20.571], [3.17, 6.696, 14.606], [4.431, 5.351, 20.834], [4.461, 9.5, 24.42], [4.463, 7.06, 24.485], [0.899, 6.307, 17.055], [6.21, 9.464, 22.467], [4.461, 4.247, 24.431], [9.713, 6.738, 22.66], [4.461, 1.805, 24.477], [9.713, 9.466, 22.465], [6.214, 8.21, 24.053], [4.337, 6.632, 18.956], [2.569, 10.612, 18.82], [2.713, 9.461, 22.466], [8.052, 6.601, 19.03], [9.73, 3.959, 20.412], [2.755, 5.376, 18.877], [4.624, 2.898, 20.294], [0.962, 5.621, 22.961], [9.713, 8.208, 24.047], [0.964, 4.247, 24.433], [0.962, 1.804, 24.479], [1.0, 5.342, 20.798], [2.713, 8.21, 24.053], [2.712, 1.487, 22.661], [4.564, 8.15, 20.254], [4.234, 1.362, 19.049], [9.713, 2.954, 24.06], [6.212, 2.953, 24.058], [9.787, 5.321, 18.934], [0.915, 1.43, 19.268], [7.962, 4.246, 24.435], [7.956, 2.955, 16.102], [2.711, 4.211, 22.477], [4.38, 10.595, 20.787], [4.632, 7.257, 17.019], [4.461, 0.371, 22.946], [0.958, 7.059, 24.482], [6.212, 1.488, 22.664], [8.017, 1.453, 19.143], [2.732, 4.018, 20.363], [7.962, 1.804, 24.481], [2.68, 9.233, 20.317], [0.949, 8.118, 20.596], [8.01, 5.369, 20.757], [9.694, 7.838, 18.784], [0.961, 9.499, 24.419], [0.929, 6.647, 19.096], [7.962, 0.374, 22.947], [6.669, 7.78, 15.305], [6.215, 0.431, 19.0], [6.272, 9.345, 20.322], [2.713, 2.953, 24.056], [2.429, 7.743, 16.342], [6.116, 8.79, 16.645], [9.605, 0.805, 15.288], [2.791, 3.486, 14.586], [5.281, 6.08, 14.796], [5.614, 4.376, 16.128], [10.111, 4.451, 16.824], [6.041, 6.072, 12.789], [0.38, 8.137, 12.199], [7.311, 10.313, 16.45], [3.015, 0.608, 10.45], [6.14, 5.692, 19.015], [6.803, 3.2, 18.4], [7.818, 1.215, 15.206], [5.218, 0.696, 11.253], [1.205, 0.537, 14.402], [6.711, 8.25, 18.402], [2.294, 7.982, 13.026], [7.944, 5.316, 17.147], [4.515, 9.798, 16.141], [9.814, 2.724, 18.629], [3.048, 10.059, 12.92]]}, "notes_on_the_results": {"known_limit": "Where our DFT code holds a lanthanide's 4f shell in the core, it uses pslibrary's PAW files with an added f projector. That projector was set by agreement with VASP, so a repeat in VASP isn't wholly independent. "}, "run_times": ["melt and quench of 2 cells with the learned potential PET-MAD, 64 runs (166 atoms): 2,020 to 5,031 s each on 4 vCPUs (AMD EPYC, Intel Xeon).", "r²SCAN relaxation in our DFT code, 128 runs (166 atoms): 117 to 952 s each on 16 vCPUs (AMD EPYC, Intel Xeon).", "HSE06 single point in our DFT code, 4 runs (166 atoms): 514 to 1,185 s each on 16 vCPUs (AMD EPYC, Intel Xeon)."]}